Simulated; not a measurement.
{"formula": "Mg8Ir2Cu", "space_group": "C2/m", "property": "relaxed structure and formation energy", "method": {"name": "r²SCAN", "program": "our DFT code", "known_error": "On alloys and other crystals with few anions or none in our tests, it missed measured formation enthalpies by 0.05 eV per atom and volumes by 1.5% on average. Its competing phases and elements may have used any of our builds. Put on one zero, their energies agreed within 0.13 meV per atom in nine of ten, but about one magnetic run in fifty ended in another state."}, "notes": ["A learned potential took the relaxation's first steps, and DFT finished it. No distortion of lower symmetry was looked for, except any that an order of spins or orbitals brings, so the crystal may be unstable against one.", "The values with spin–orbit coupling rest on a further run, with no atom moved. All the others leave it out. In our tests on six compounds, our DFT code and VASP differed by 0.01 eV per atom on average in the coupling's effect on the formation energy.", "The hull is built from a list of measured and predicted phases of these elements, in the same method. Most of those were relaxed by a learned potential and then loosely by DFT, which in a few left the potential's cell as it was.", "In our tests the cohesive energies of 22 transition metals missed by 0.4 eV per atom on average, and a compound carries its elements' errors in proportion.", "The states at the Fermi level are averaged over about 0.1 eV.", "A label such as Mg1 counts that element's sites, in the structure's order.", "The formation energy is relative to hcp Mg, fcc Ir and fcc Cu.", "Our list of phases has no other structure of this formula, so none was compared."], "values": {"formation_energy_eV_per_atom": -0.217, "energy_above_hull_meV_per_atom": 71, "cohesive_energy_eV_per_atom": 3.11, "band_gap_eV": 0.0, "states_at_fermi_level_per_eV_per_atom": 0.34, "unenhanced_sommerfeld_coefficient_mJ_per_K2_per_mol_of_atoms": 0.81, "density_g_per_cm3": 5.46, "volume_Å3_per_atom": 17.77, "magnetic_order": "none", "formation_energy_with_spin_orbit_eV_per_atom": -0.205, "band_gap_with_spin_orbit_eV": 0.0, "states_at_fermi_level_with_spin_orbit_per_eV_per_atom": 0.35, "dimensions_of_bonding": 3, "is_polar": false, "nearest_neighbours_Å": {"Mg–Ir": 2.66, "Mg–Cu": 2.71}, "neighbours": {"Mg1": "3 Ir (2 at 2.66 and 1 at 2.97 Å), 1 Cu at 2.71 Å and 6 Mg at 2.85 to 2.99 Å", "Mg2": "1 Cu at 2.71 Å, 3 Ir (1 at 2.71 and 2 at 2.89 Å) and 8 Mg at 2.80 to 3.14 Å [distorted cuboctahedron]", "Mg3": "3 Ir (1 at 2.72 and 2 at 2.84 Å), 8 Mg at 2.80 to 3.11 Å and 2 Cu at 3.27 Å", "Mg4": "2 Ir at 2.71 and 3.25 Å, 7 Mg at 2.91 to 3.11 Å and 2 Cu at 2.92 Å", "Ir": "11 Mg at 2.66 to 3.25 Å", "Cu": "12 Mg (4 at 2.71, 4 at 2.92 and 4 at 3.27 Å) [cuboctahedron]"}, "shortest_distances_of_other_pairs_Å": {"Ir–Ir": 3.83}, "lowest_mixture_of_other_formulas": [{"formula": "Mg4IrCu", "space_group": "I422", "share_of_atoms": 0.545, "formation_energy_eV_per_atom": -0.283, "structure_is_by_analogy": true}, {"formula": "Mg3Ir", "space_group": "P6_3cm", "share_of_atoms": 0.253, "formation_energy_eV_per_atom": -0.35, "structure_is_from": "the Materials Project"}, {"formula": "Mg44Ir7", "space_group": "F-43m", "share_of_atoms": 0.202, "formation_energy_eV_per_atom": -0.228, "structure_is_from": "the Materials Project"}], "energy_above_that_mixture_meV_per_atom": 71}, "structure": {"cell": {"a": 14.52, "b": 4.467, "c": 6.542, "beta": 112.86}, "sites": [["Mg", "4i", 0.1221, 0, 0.4361], ["Mg", "4i", 0.1678, 0, 0.913], ["Mg", "4i", 0.3262, 0, 0.7694], ["Mg", "4i", 0.4754, 0, 0.2622], ["Ir", "4i", 0.3048, 0, 0.3372], ["Cu", "2a", 0, 0, 0]], "relaxed_in": "r²SCAN", "before_relaxation": {"source": "a calculated one from the Alexandria database", "space_group": "C2/m", "cell": {"a": 14.673, "b": 4.492, "c": 6.63, "beta": 113.51}, "sites": [["Mg", "4i", 0.1223, 0, 0.435], ["Mg", "4i", 0.1677, 0, 0.9121], ["Mg", "4i", 0.3256, 0, 0.7683], ["Mg", "4i", 0.4767, 0, 0.2645], ["Ir", "4i", 0.3064, 0, 0.3369], ["Cu", "2a", 0, 0, 0]]}}, "notes_on_the_results": {"notes": ["No lower state came from starting with parallel or opposed spins."]}, "run_times": {"relaxation_and_ground_state": ["The learned potential PET-MAD, first guess at the structure, which DFT may not use (11 atoms): 10 s on 4 vCPUs (AMD EPYC).", "Our DFT code, r²SCAN single point, 5 runs (11 atoms): from 13 s (192 k-points, light settings) to 22 s (48 k-points, spin-polarised) on 4 vCPUs (AMD EPYC), summing to 76 s.", "Our DFT code, r²SCAN single point, 8 runs: from 6 s (11 atoms, 160 k-points, spin-polarised, light settings) to 23 s (22 atoms, 96 k-points, spin-polarised, light settings) on 16 vCPUs (AMD EPYC), summing to 1.9 min.", "Our DFT code, r²SCAN relaxation, 2 runs (11 atoms, 5 steps): 14 s (192 k-points) and 31 s (480 k-points) on 16 vCPUs (AMD EPYC).", "Our DFT code, r²SCAN single point with band energies (11 atoms, 243 k-points, bands at 296 k-points): 13 s on 16 vCPUs (AMD EPYC).", "Our DFT code, r²SCAN single point with density of states (11 atoms, 135 k-points, 1,080-point k-mesh for the density of states): 11 s on 16 vCPUs (AMD EPYC).", "Our DFT code, r²SCAN+SOC single point with density of states (11 atoms, 135 k-points, 1,080-point k-mesh for the density of states): 37 s on 16 vCPUs (AMD EPYC).", "Together these used 65 vCPU-minutes."]}}